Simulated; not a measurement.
{"formula": "Zr6CBi", "space_group": "R-3", "property": "relaxed structure and formation energy", "method": {"name": "r²SCAN", "program": "our DFT code", "known_error": "On alloys and other crystals with few anions or none in our tests, it missed measured formation enthalpies by 0.05 eV per atom and volumes by 1.5% on average. Its competing phases and elements may have used any of our builds. Put on one zero, their energies agreed within 0.13 meV per atom in nine of ten, but about one magnetic run in fifty ended in another state."}, "notes": ["A learned potential took the relaxation's first steps, and DFT finished it. No distortion of lower symmetry was looked for, except any that an order of spins or orbitals brings, so the crystal may be unstable against one.", "The values with spin–orbit coupling rest on a further run, with no atom moved. All the others leave it out. In our tests on six compounds, our DFT code and VASP differed by 0.01 eV per atom on average in the coupling's effect on the formation energy.", "The hull is built from a list of measured and predicted phases of these elements, in the same method. Most of those were relaxed by a learned potential and then loosely by DFT, which in a few left the potential's cell as it was.", "In our tests the cohesive energies of 22 transition metals missed by 0.4 eV per atom on average, and a compound carries its elements' errors in proportion.", "Without spin–orbit coupling, which lowers free atoms of Tl, Pb, Bi and Po, the cohesive energy is too high.", "The states at the Fermi level are averaged over about 0.1 eV.", "The formation energy is relative to ω-Zr (lower in r²SCAN than its usual form), graphite and rhombohedral Bi.", "Our list of phases has no other structure of this formula, so none was compared."], "structure": {"cell": {"a": 8.792, "c": 7.68}, "sites": [["Zr", "18f", 0.0801, 0.5076, 0.818], ["C", "3a", 0, 0, 0], ["Bi", "3b", 0, 0, 0.5]], "relaxed_in": "r²SCAN", "before_relaxation": {"source": "a calculated one from the Alexandria database", "space_group": "R-3", "cell": {"a": 8.801, "c": 7.733}, "sites": [["Zr", "18f", 0.0811, 0.5028, 0.8193], ["C", "3a", 0, 0, 0], ["Bi", "3b", 0, 0, 0.5]]}}, "values": {"formation_energy_eV_per_atom": -0.377, "energy_above_hull_meV_per_atom": 68, "cohesive_energy_eV_per_atom": 5.88, "band_gap_eV": 0.0, "states_at_fermi_level_per_eV_per_atom": 0.42, "unenhanced_sommerfeld_coefficient_mJ_per_K2_per_mol_of_atoms": 0.99, "density_g_per_cm3": 7.44, "volume_Å3_per_atom": 21.42, "magnetic_order": "none", "formation_energy_with_spin_orbit_eV_per_atom": -0.363, "band_gap_with_spin_orbit_eV": 0.0, "states_at_fermi_level_with_spin_orbit_per_eV_per_atom": 0.42, "dimensions_of_bonding": 3, "is_polar": false, "nearest_neighbours_Å": {"Zr–C": 2.27, "Zr–Bi": 3.16}, "neighbours": {"Zr": "1 C at 2.27 Å, 9 Zr at 3.03 to 3.44 Å and 2 Bi at 3.16 and 3.31 Å", "C": "6 Zr at 2.27 Å [CZr₆ octahedron, angles 84 to 96°]", "Bi": "12 Zr (6 at 3.16 and 6 at 3.31 Å)"}, "lowest_mixture_of_other_formulas": [{"formula": "Zr3CBi", "space_group": "Cmcm", "share_of_atoms": 0.625, "formation_energy_eV_per_atom": -0.712, "structure_is_from": "OQMD"}, {"formula": "Zr", "share_of_atoms": 0.375}], "energy_above_that_mixture_meV_per_atom": 68}, "notes_on_the_results": {"notes": ["No lower state came from starting with parallel spins."]}, "run_times": {"relaxation_and_ground_state": ["The learned potential PET-MAD, first guess at the structure, which DFT may not use (8 atoms): 16 s on 4 vCPUs (Intel Xeon).", "Our DFT code, r²SCAN single point, 5 runs (8 atoms): from 8 s (176 k-points, light settings) to 21 s (540 k-points) on 4 vCPUs (AMD EPYC), summing to 62 s.", "Our DFT code, r²SCAN relaxation (8 atoms, 250 k-points, 7 steps): 11 s on 16 vCPUs (AMD EPYC).", "Our DFT code, r²SCAN single point with band energies (8 atoms, 7×7×7 k-mesh, bands at 222 k-points): 10 s on 16 vCPUs (AMD EPYC).", "Our DFT code, r²SCAN single point with density of states (8 atoms, 5×5×5 k-mesh, 10×10×10 k-mesh for the density of states): 9 s on 16 vCPUs (AMD EPYC).", "Our DFT code, r²SCAN+SOC single point with density of states (8 atoms, 5×5×5 k-mesh, 10×10×10 k-mesh for the density of states): 30 s on 16 vCPUs (AMD EPYC).", "Together these used 21 vCPU-minutes."]}}